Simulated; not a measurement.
{"series": "B as an interstitial at the grain boundaries of CoSi (B20)", "what_changes": "the boundary", "about": "These values are gathered from the members' own records, and the series may have further members that aren't given here. A pair of members is compared in the methods that have both. The methods disagree on it if two put it in opposite orders, each by more than any stated margin, and it's otherwise too close to tell if one is within that margin. Signs are counted likewise. A percentage is null where the mean size is within the margin. Agreement between methods doesn't show that they're right.", "quantities": [{"quantity": "segregation energy, in eV: the guest's lowest form at the boundary less its lowest in the bulk, so negative where it's bound", "methods_and_checks": ["A guest is kept to its named sort of site, in the bulk too, though it may prefer another. In our tests on 6 cases in conducting compounds, twice the area moved the lowest segregation energy by 0.03 eV on average (3% of the mean size, and at most 0.05 eV), and the change in the work of separation by 0.02 eV on average (2% of the mean size, and at most 0.03 eV). Harder searches on other potentials found a form over 0.05 eV lower, in the bulk or at the boundary, in 1 of 20 random cases, and on the faces in 1 of 20. The wider cells were of NiAl, RuAl and TiN, the searches were in those, ZrN and TaN, and neither had a silicide or an antisite. An added guest in a conducting compound has many forms. The perfect crystal's energy, from which a segregation energy counts, is corrected to a cell of 432 sites, by r²SCAN's change there, in every method. Too few measurements could be compared to pass or fail our segregation energies in conducting compounds. Against the only one, a loosely measured free energy in NiAl, r²SCAN bound the guest too strongly, by 438% of the measured size."], "members": [{"member": "(110) twin boundary"}, {"member": "Σ5 (210) twin boundary"}, {"member": "Σ3 (112) twin boundary"}, {"member": "Σ3 (111) twin boundary"}]}, {"quantity": "change in the ideal work of separation, in eV for each guest, when the boundary is parted into two free faces, with the guest in its lowest form on or just under either face", "methods_and_checks": ["A guest is kept to its named sort of site, in the bulk too, though it may prefer another. In our tests on 6 cases in conducting compounds, twice the area moved the lowest segregation energy by 0.03 eV on average (3% of the mean size, and at most 0.05 eV), and the change in the work of separation by 0.02 eV on average (2% of the mean size, and at most 0.03 eV). Harder searches on other potentials found a form over 0.05 eV lower, in the bulk or at the boundary, in 1 of 20 random cases, and on the faces in 1 of 20. The wider cells were of NiAl, RuAl and TiN, the searches were in those, ZrN and TaN, and neither had a silicide or an antisite. An added guest in a conducting compound has many forms. Too few measurements could be compared to pass or fail our changes to cohesion in conducting compounds. r²SCAN had the right sign for 0 of 2 guests that mechanical tests find to strengthen NiAl's boundaries, or for 2 of 2 with the guest left where the cut finds it. No other compound was checked."], "members": [{"member": "(110) twin boundary"}, {"member": "Σ5 (210) twin boundary"}, {"member": "Σ3 (112) twin boundary"}, {"member": "Σ3 (111) twin boundary"}]}]}